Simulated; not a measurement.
{"formula": "BaPtAgIn", "space_group": "R3m", "property": "electric field gradients and quadrupole couplings", "method": {"name": "r²SCAN", "program": "dft", "known_error": "These runs use's own PAW data, which differ from the ground state's."}, "notes": ["The gradients are for atoms at rest. Vzz is the tensor's principal value of largest size. A coupling is the size of eQVzz/h, for the isotope's tabulated quadrupole moment Q (Stone, IAEA, INDC(NDS)-0833, 2021).", "Spin–orbit coupling is left out, which can move the gradients at and beside Pt and In. In our tests it moved some heavy elements' by next to nothing, and Bi's in Bi₂Se₃ by over half.", "We haven't compared a gradient at Pt with measurement, so the known error doesn't cover it."], "caution": "Some of these results are doubtful; see the notes after them.", "structure": {"cell": {"a": 4.735, "c": 16.747}, "sites": [["Ba", "3a", 0, 0, 0], ["Pt", "3a", 0, 0, 0.1956], ["Ag", "3a", 0, 0, 0.8029], ["In", "3a", 0, 0, 0.5154]], "relaxed_in": "r²SCAN", "starting_structure": "a calculated one from the Alexandria database"}, "values": {"sites": {"Ba": {"Vzz_1e21_V_per_m2": -11.3, "asymmetry": 0.0, "isotope": "137Ba", "quadrupole_coupling_size_MHz": 64.7, "highest_NQR_line_MHz": 32.3}, "Pt": {"Vzz_1e21_V_per_m2": 24.5, "asymmetry": 0.0, "Vzz_axis": "along c"}, "Ag": {"Vzz_1e21_V_per_m2": 13.3, "asymmetry": 0.0}, "In": {"Vzz_1e21_V_per_m2": 20.8, "asymmetry": 0.0, "isotope": "115In", "quadrupole_coupling_size_MHz": 389, "highest_NQR_line_MHz": 64.8}}}, "ground_state": {"method": "r²SCAN", "program": "dft", "energy_above_hull_meV_per_atom": 55, "magnetic_order": "none"}, "notes_on_the_results": {"notes": ["By Löwdin's projections in the DFT code, Pt's d orbitals hold 9.19 electrons, and dxy + dx²−y² − (dxz + dyz)/2 − dz² is −0.08, with z along the axis of Vzz. These counts move charge from anions to cations, so they compare only between sites with like neighbours, and to about 0.03 electron. A positive imbalance makes Vzz more positive, but uneven p orbitals, which aren't counted, often outweigh it.", "The gradient at Pt is what is left of large parts that cancel.", "At Ba, Ag and In, a coarser mesh of k-points may change the gradient by up to a quarter, or by 0.04 × 10²¹ V/m² where it is small."]}, "run_times": {"this_property": ["r²SCAN single point with electric field gradients (4 atoms, 11,664 k-points): 3.6 min on 4 vCPUs (Intel Xeon).", "r²SCAN single point with electric field gradients on a coarser k-mesh as a check (4 atoms, 4,500 k-points): 34 s on 4 vCPUs (Intel Xeon).", "r²SCAN single point (4 atoms, 1,960 k-points): 46 s on 4 vCPUs (AMD EPYC).", "Together these used 20 vCPU-minutes."]}}